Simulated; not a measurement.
{"formula": "CuZnGaSe3", "space_group": "Cm", "property": "relaxed structure and formation energy", "method": {"name": "r²SCAN", "program": "dft", "known_error": "On compounds other than oxides and halides in our tests, it missed measured formation enthalpies by 0.06 eV per atom and volumes by 1.6% on average. Its competing phases and elements may have used one too. Put on one zero, their energies agreed within 0.13 meV per atom in nine of ten, but about one magnetic run in fifty ended in another state."}, "notes": ["A learned potential took the relaxation's first steps, and DFT finished it. No distortion of lower symmetry was looked for, except any that an order of spins or orbitals brings, so the crystal may be unstable against one.", "The hull is built from a list of measured and predicted phases of these elements, in the same method. Most of those were relaxed by a learned potential and then loosely by DFT, which in a few left the potential's cell as it was.", "In our tests the cohesive energies of 22 transition metals missed by 0.4 eV per atom on average, and a compound carries its elements' errors in proportion.", "A label such as Se1 counts that element's sites, in the structure's order.", "The formation energy is relative to fcc Cu, hcp Zn, α-Ga and trigonal Se.", "Our list of phases has no other structure of this formula, so none was compared.", "The relaxed crystal is itself among the listed phases, one from the Materials Project.", "r²SCAN puts Cu's and Ag's filled d levels too high, so such a compound's gap is typically 0.6 to 1.1 eV too narrow, and can close."], "caution": "Some of these results are doubtful; see the notes after them.", "values": {"formation_energy_eV_per_atom": -0.652, "energy_above_hull_meV_per_atom": 15, "cohesive_energy_eV_per_atom": 3.28, "band_gap_eV": 0.43, "gap_is_direct": true, "least_direct_gap_eV": 0.43, "density_g_per_cm3": 5.44, "volume_Å3_per_atom": 22.15, "magnetic_order": "none", "dimensions_of_bonding": 3, "is_polar": true, "nearest_neighbours_Å": {"Ga–Se": 2.38, "Cu–Se": 2.39, "Zn–Se": 2.43}, "neighbours": {"Cu": "4 Se (2 at 2.39, 1 at 2.42 and 1 at 2.43 Å) [CuSe₄ tetrahedron]", "Zn": "4 Se (1 at 2.43, 2 at 2.45 and 1 at 2.49 Å) [ZnSe₄ tetrahedron]", "Ga": "4 Se (1 at 2.38, 1 at 2.42 and 2 at 2.48 Å) [GaSe₄ tetrahedron]", "Se1": "1 Cu at 2.43 Å, 2 Ga at 2.48 Å and 1 Zn at 2.49 Å", "Se2": "1 Ga at 2.38 Å, 2 Cu at 2.39 Å and 1 Zn at 2.43 Å", "Se3": "1 Ga at 2.42 Å, 1 Cu at 2.42 Å and 2 Zn at 2.45 Å"}, "shortest_distances_of_other_pairs_Å": {"Cu–Ga": 3.87, "Zn–Ga": 3.9, "Cu–Zn": 3.93, "Cu–Cu": 3.97, "Zn–Zn": 3.97, "Ga–Ga": 3.97}, "lowest_mixture_of_other_formulas": [{"formula": "CuGaSe2", "space_group": "I-42d", "share_of_atoms": 0.667, "formation_energy_eV_per_atom": -0.575, "structure_is_from": "the Materials Project"}, {"formula": "ZnSe", "space_group": "F-43m", "share_of_atoms": 0.333, "formation_energy_eV_per_atom": -0.851, "structure_is_from": "the Materials Project"}], "energy_above_that_mixture_meV_per_atom": 15}, "structure": {"cell": {"a": 13.153, "b": 3.971, "c": 5.63, "beta": 115.33}, "sites": [["Cu", "2a", 0, 0, 0], ["Zn", "2a", 0.3358, 0, 0.3422], ["Ga", "2a", 0.6635, 0, 0.6838], ["Se", "2a", 0.1636, 0, 0.4212], ["Se", "2a", 0.4996, 0, 0.763], ["Se", "2a", 0.8347, 0, 0.0857]], "relaxed_in": "r²SCAN", "before_relaxation": {"source": "a calculated one from the Materials Project", "space_group": "Cm", "cell": {"a": 13.31, "b": 4.015, "c": 5.693, "beta": 115.3}, "sites": [["Cu", "2a", 0, 0, 0], ["Zn", "2a", 0.3365, 0, 0.3418], ["Ga", "2a", 0.6645, 0, 0.6815], ["Se", "2a", 0.1637, 0, 0.4172], ["Se", "2a", 0.5006, 0, 0.763], ["Se", "2a", 0.8357, 0, 0.0851]]}}, "notes_on_the_results": {"notes": ["With a gap as narrow as this crystal's, r²SCAN can put the wrong valley lowest, as it does in Ge.", "Through its 4 Se, Cu shares corners with 2 Cu (Cu–Se–Cu 112°), 5 Zn and 5 Ga. Through its 4 Se, Zn shares corners with 5 Cu, 2 Zn (Zn–Se–Zn 108°) and 5 Ga. Through its 4 Se, Ga shares corners with 5 Cu, 5 Zn and 2 Ga (Ga–Se–Ga 107°).", "No moments survive from a start with parallel spins.", "The band gap is direct, at Γ."]}, "run_times": {"relaxation_and_ground_state": ["r²SCAN single point, 3 runs (6 atoms): from 9 s (64 k-points, spin-polarised) to 24 s (320 k-points) on 4 vCPUs, summing to 53 s.", "r²SCAN relaxation (6 atoms, 135 k-points, 4 steps): 16 s on 4 vCPUs (Intel Xeon 6975P-C).", "r²SCAN single point with band energies, 2 runs (6 atoms, 160 k-points): 9 s (bands at 6 k-points) and 19 s (bands at 264 k-points) on 4 vCPUs (AMD EPYC 9R45).", "Together these used 6.5 vCPU-minutes."]}}